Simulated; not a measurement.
{"formula": "C11H16O6", "space_group": "P2_1", "property": "orbital make-up of the electronic states", "method": {"name": "r²SCAN+rVV10, with Löwdin's projections of the states", "program": "our DFT code", "known_error": "In our tests on 61 crystals, our DFT code and VASP agreed within 0.05 eV on a centre and 1 point on a share nine times in ten, but another choice of orbitals often changes a share by 10 to 60% of itself, and typically moves a centre by 0.1 eV, or by 0.3 for an early metal's d and 0.7 for a metal's p."}, "notes": ["Our DFT code projects the states on free atoms' orbitals, made orthogonal by Löwdin's method, and our own script averages over energy, so counts and shares are approximate.", "A shell's centre is the mean energy of the middle 80% of its filled states, over all its element's atoms, and its marks are the means around their 10% and 90% points. Its count includes its share of the bonds, so a formally empty shell has one too.", "What a shell has below the lowest energy that is counted, as in the 2s bands of N, O and F, is left out, so its count can be short.", "Energies are from the valence-band top, and states are counted down to −12 eV. A shell may have gaps between its marks, so its centre is a mean and needn't be a level. Weight in a distant band can pull a mark far out, and the centre too.", "The shares of the highest filled and the lowest empty state are means over any states that are degenerate with them. Those within 0.3 eV can differ, since a flatter band nearby can outweigh that state.", "The rest of the states lies in shells that aren't named, such as most elements' outer s, or in no orbital, as between the atoms.", "The remaining notes are on the crystal's structure and ground state.", "In a crystal of molecules, the gap in r²SCAN+rVV10 was typically 35 to 45% narrower than by G₀W₀ in our tests."], "values": {"filled_shells": {"C 2p": {"electrons_per_atom": 2.7, "centre_eV": -4.78, "lower_mark_eV": -8.6, "upper_mark_eV": -1.4}, "H 1s": {"electrons_per_atom": 0.6, "centre_eV": -5.03, "lower_mark_eV": -9.5, "upper_mark_eV": -2.3}, "O 2p": {"electrons_per_atom": 4.6, "centre_eV": -3.72, "lower_mark_eV": -8.1, "upper_mark_eV": -0.8}}, "shares_within_0.3_eV_of_the_valence_band_top_percent": {"C 2p": 50, "O 2p": 39, "H 1s": 9, "the rest": 2}, "shares_within_0.3_eV_of_the_conduction_band_bottom_percent": {"C 2p": 52, "O 2p": 30, "H 1s": 12, "the rest": 6}, "shares_of_the_highest_filled_state_percent": {"C 2p": 51, "O 2p": 39, "H 1s": 8, "the rest": 2}, "shares_of_the_lowest_empty_state_percent": {"C 2p": 51, "O 2p": 30, "H 1s": 13, "the rest": 6}}, "structure": {"cell": {"a": 7.693, "b": 8.361, "c": 9.248, "beta": 96.57}, "sites": [["C", "2a", 0.0682, 0, 0.3217], ["C", "2a", 0.0919, 0.5863, 0.636], ["C", "2a", 0.1505, 0.7145, 0.7484], ["C", "2a", 0.1581, 0.6979, 0.0056], ["C", "2a", 0.216, 0.5976, 0.1356], ["C", "2a", 0.2445, 0.4721, 0.6149], ["C", "2a", 0.2827, 0.0507, 0.8378], ["C", "2a", 0.3018, 0.8118, 0.7027], ["C", "2a", 0.3522, 0.144, 0.9697], ["C", "2a", 0.4152, 0.5586, 0.6139], ["C", "2a", 0.4443, 0.7092, 0.6572], ["H", "2a", 0.0238, 0.5976, 0.425], ["H", "2a", 0.0396, 0.9389, 0.2176], ["H", "2a", 0.0407, 0.7927, 0.7644], ["H", "2a", 0.1132, 0.9107, 0.4032], ["H", "2a", 0.1108, 0.5131, 0.1489], ["H", "2a", 0.1731, 0.0865, 0.3133], ["H", "2a", 0.1238, 0.3045, 0.4933], ["H", "2a", 0.2515, 0.8912, 0.6139], ["H", "2a", 0.2558, 0.3851, 0.7045], ["H", "2a", 0.2423, 0.198, 0.0163], ["H", "2a", 0.2351, 0.6718, 0.2328], ["H", "2a", 0.3329, 0.5289, 0.1214], ["H", "2a", 0.4333, 0.2418, 0.9364], ["H", "2a", 0.4311, 0.0716, 0.0498], ["H", "2a", 0.4297, 0.266, 0.3488], ["H", "2a", 0.5195, 0.4892, 0.5743], ["O", "2a", 0.0494, 0.6738, 0.5039], ["O", "2a", 0.0742, 0.8205, 0.006], ["O", "2a", 0.1622, 0.0943, 0.7507], ["O", "2a", 0.2079, 0.3901, 0.4799], ["O", "2a", 0.2067, 0.6328, 0.8826], ["O", "2a", 0.3704, 0.9128, 0.824]], "relaxed_in": "r²SCAN+rVV10", "starting_structure": "a measured one from the Crystallography Open Database"}, "ground_state": {"method": "r²SCAN+rVV10", "program": "our DFT code", "energy_above_hull_meV_per_atom": 193, "magnetic_order": "none"}, "notes_on_the_results": {"notes": ["The remaining notes are on the crystal's structure and ground state.", "Its volume ends 7% smaller than in the measured structure from which it began. The calculation leaves out thermal and zero-point expansion."]}, "run_times": {"this_property": ["Our DFT code, r²SCAN+rVV10 single point with density of states (66 atoms, 36 k-points, 336-point k-mesh for the density of states): 3.0 min on 16 vCPUs (Intel Xeon)."]}}